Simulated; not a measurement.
{"formula": "Rb2CeU3O12", "space_group": "R-3m", "property": "spin–orbit splittings at the band edges", "method": {"name": "r²SCAN with spin–orbit coupling", "program": "dft", "known_error": "In our tests on 11 semiconductors with no atom heavier than tellurium, r²SCAN's split-off energies were typically 5% under the measured ones (in Carrier and Wei, arXiv:cond-mat/0403409), while its gaps are usually too narrow, and its spin splittings have had only one test against measurement (Sakano et al., arXiv:1205.3005)."}, "notes": ["The bands, and so the gap, were made self-consistent with spin–orbit coupling, with no atom moved.", "The crystal has an inversion, which with time reversal keeps every level twofold, so no band's spins are split.", "Coordinates of k are in the reciprocal axes of the conventional cell.", "The remaining notes are on the crystal's structure and ground state.", "Where empty 5f levels set the gap, that in r²SCAN can be far narrower than a hybrid functional's, and we haven't tested it against measurement.", "With spin–orbit coupling a gap in r²SCAN is usually too narrow, so it needn't be nearer the real one than the gap without."], "structure": {"cell": {"a": 8.016, "c": 19.147}, "sites": [["Rb", "6c", 0, 0, 0.3435], ["Ce", "3a", 0, 0, 0], ["U", "9d", 0.5, 0, 0.5], ["O", "18h", 0.1228, 0.8772, 0.1866], ["O", "18h", 0.1351, 0.8649, 0.9356]], "relaxed_in": "r²SCAN", "starting_structure": "a calculated one from the Alexandria database"}, "values": {"r²SCAN_gap_without_the_coupling_eV": 2.08, "r²SCAN_gap_with_the_coupling_eV": 1.74, "valence_top_at": "near k = (0.46, 0, 0.21)", "conduction_bottom_at": "Γ", "valence_spin_splitting_meV": 0, "valence_spin_splitting_coefficient_α_eV_Å": 0, "conduction_spin_splitting_meV": 0, "conduction_spin_splitting_coefficient_α_eV_Å": 0}, "ground_state": {"method": "r²SCAN", "program": "dft", "energy_above_hull_meV_per_atom": 65, "magnetic_order": "none"}, "notes_on_the_results": {"notes": ["Without the coupling, neither edge is a threefold level that lies clear of the other bands, so no split-off energy is given."]}, "run_times": {"this_property": ["r²SCAN+SOC single point with band energies (18 atoms, 3×3×3 k-mesh, with a search for the band edges over many further k-points): 12 s on 16 vCPUs (Intel Xeon)."]}}